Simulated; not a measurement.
{"formula": "FeSn", "space_group": "C2/m", "property": "magnetocrystalline anisotropy and orbital moments", "method": {"name": "r²SCAN with spin–orbit coupling, in the projected form, by second variation, summed by tetrahedra, without the spins' canting", "program": "dft", "known_error": "On 20 ferromagnetic metals in our tests, given their measured structures and orders, it had the measured easy direction for 16 and the anisotropy constant within a factor of two for 10, but another order can reverse its sign. r²SCAN has no unique form for spins that can tilt. On 60 random magnets with small cells, in the DFT code but with smearing, older PAW data and coarser k-meshes, the spin–orbit part in its multicollinear form, which we trust less, differed from the projected form's by a median of 21%, and had the other sign for 6."}, "notes": ["The anisotropy field is 2K/M, the magnetic hardness is √(K/μ₀M²), and the bound on the energy product is for a coercivity as large as that field.", "The anisotropy is for 0 K, and includes the dipolar energy. We haven't tested the orbital moments against measurements.", "An element's sites are numbered as they come in the structure.", "The remaining notes are on the crystal's structure and ground state.", "r²SCAN puts the magnetic metals Cr, Fe and Co too low in energy beside many of their compounds, so one that has been made can seem unstable, most of all where that element is among its competing phases. r²SCAN puts grey tin, the reference for Sn, about 0.1 eV per atom too far below white tin, the metal (against the real difference in Mehl et al., arXiv:2010.07168). So a metal's formation energy can be about 0.1 eV too high for each Sn atom, as our fit to measured intermetallics also finds, with a wide scatter. That changes its energy above the hull only where elemental Sn is a competing phase.", "r²SCAN can give a metal moments that are too large, or that the real one lacks, and can choose the wrong order."], "caution": "The crystal's structure or ground state is in some doubt; see the notes after the results.", "structure": {"cell": {"a": 12.689, "b": 4.39, "c": 5.307, "beta": 104.91}, "sites": [["Fe", "2a", 0, 0, 0], ["Fe", "2c", 0, 0, 0.5], ["Fe", "4i", 0.2024, 0, 0.3752], ["Sn", "4i", 0.186, 0, 0.8535], ["Sn", "4i", 0.4294, 0, 0.7029]], "relaxed_in": "r²SCAN", "starting_structure": "a guess, made by putting other elements into another crystal's structure, and relaxing or resizing it with learned potentials"}, "values": {"anisotropy_constant_MJ_per_m3": 0.57, "anisotropy_energy_meV_per_magnetic_atom": 0.13, "easy_axis": "[1 0 0.28]", "hard_axis": "[0.06 0 1]", "direction_is_clear_of_the_k_point_error": true, "anisotropy_field_T": 1.8, "magnetic_hardness_parameter": 1.05, "bound_on_the_energy_product_kJ_per_m3": 129, "spin_magnetisation_T": 0.8, "orbital_moments_μB": {"spins along [1 0 0.28]": {"Fe1": 0.075, "Fe2": 0.075, "Fe3": 0.079}, "spins along b": {"Fe1": 0.075, "Fe2": 0.073, "Fe3": 0.08}}}, "ground_state": {"method": "r²SCAN", "program": "dft", "energy_above_hull_meV_per_atom": 139, "magnetic_order": "ferromagnetic"}, "notes_on_the_results": {"notes": ["Spin–orbit coupling is added to the collinear state by second variation. In r²SCAN the spin moments within atomic spheres are Fe1 2.61, Fe2 2.60, Fe3 2.74, Sn1 −0.05, Sn2 −0.07 μB.", "The easiest direction is [1 0 0.28]. Spins along b cost 0.127 meV per magnetic atom more, and along [0.06 0 1], the hardest, 0.207. The barrier between the first two is K = 0.57 MJ/m³, to within about 0.04 from the k-points and how they are summed.", "In meV per magnetic atom, the energy along b less that along [1 0 0.28] is made of +0.108 from spin–orbit coupling in second variation with smearing, +0.003 from removing the smearing and +0.016 from the dipolar fields between the atoms (without a sample's shape). Half the change in each element's spin–orbit energy is Fe −0.021, Sn +0.134. That splits what two elements cause together equally between them, and would add up to the first part if second order were exact.", "Orbital moments are means over a site's atoms, projected on orthogonalised (Löwdin) atomic orbitals, in second variation, and positive where parallel to the atom's spin.", "The dipolar part is summed over the spin density of the run without spin–orbit coupling. It leaves out each atom's field on itself, taking an atom to be all the points that lie nearest to it. With touching spheres as the atoms, it would be +0.015 meV per magnetic atom, in place of +0.016.", "In its projected form, r²SCAN sees the spin density only along the direction that is being tested, so a tilt of the spins away from that direction has no exchange field. Symmetry lets the spins cant when they lie along some of these directions. The projected form leaves out the energy of that canting, which can exceed the whole anisotropy, and reverse its sign.", "The finest k-mesh has 2,520 points. The directions' energies are summed on it by tetrahedra, which have no smearing but converge more slowly with the k-mesh. The density, the spin and orbital moments and the elements' shares have a Gaussian smearing of 0.1 eV. The PAW data and the cutoff, of 561 eV, are the defaults of the DFT code.", "The remaining notes are on the crystal's structure and ground state.", "Another structure of this formula, a measured one (COD 1523159) in space group P6/mmm, lies 71 meV per atom below the crystal."]}, "run_times": {"this_property": ["r²SCAN single point (8 atoms, 315 k-points, spin-polarised): 27 s on 4 vCPUs (Intel Xeon).", "NumPy and SciPy, dipolar sum over the spin density: 3 s on 4 vCPUs (Intel Xeon).", "r²SCAN single point with force-theorem magnetic anisotropy, continued from the converged state (8 atoms, 315 k-points, 2,520-point k-mesh for the non-self-consistent bands, spin-polarised): 4.6 min on 4 vCPUs (Intel Xeon).", "Together these used 20 vCPU-minutes."]}}